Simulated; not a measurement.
{"film": "amorphous Ga–Zn oxide (Ga:Zn = 5:1)", "defect": "one added H", "series": "Added H atoms in amorphous Ga–Zn oxide (Ga:Zn = 5:1), from site to site", "method": "Plane-wave PAW DFT in our DFT code, at the one k-point (¼, ¼, ¼) and at the film's own fixed lattice. r²SCAN found the structures, with the middle of a smooth cutoff at 330 eV in the searches and then at 540 eV. HSE06, DD-PBE0 and HISS are single points at those structures, at 510 eV. DD-PBE0 has 1/ε∞ = 0.309 of exact exchange, by the film's calculated ε∞, and HISS is a double range-separated hybrid. An even number of electrons was relaxed without spin, and then tested for a lower magnetic state in r²SCAN, but in the hybrids only at saddles with a narrow gap. \"HSE06, relaxed\" is no single point, but has each structure converged again in HSE06. At each charge DFT relaxed starting structures about the site, and for a full shell that stayed there a learned potential proposed more. The lowest form at the site was taken, which needn't be the lowest in the cell. Where hops were searched, it then settled, step by step, into any lower minimum that it reaches with its electrons kept, either over less than 0.2 eV or, if that minimum is no hop away, by a way no higher than its lowest hop. Values are for the settled form unless they say otherwise. H was searched throughout one sphere, of radius 3.5 Å about an O, so its forms lie at different places. At +1 it's a hydroxyl. At −1 it was searched as H⁻ on metal, and separately as a hydroxyl beside two electrons that metals trap within 4.2 Å of the H, and a level takes the lower of those in each method unless it says otherwise. That second search mostly began by drawing two metals together as the O between them made way. It had no learned potential, hops or settling, so how fast its form arises is unknown, and charge 0 wasn't started from it. A formation energy has the Fermi level at the conduction edge, counts O from ½O₂ and H from ½H₂ at rest, and has Kumagai and Oba's correction for a charge's images. A level (q/q′) is the Fermi level at which those charges tie. Levels are counted from the same method's conduction edge in the perfect cell, with its atoms at rest, so a negative one is in the gap and a positive one in the band. That edge is at Γ, from a 2×2×2 mesh. Electrons that spread over more than a quarter of the atoms are the band's, and give no value. Atoms' shares and charges, lengths and harmonic wavenumbers are r²SCAN's. A free energy adds the ideal gas and three modes for each atom that comes or goes, and no other change in the film's vibrations or edges. To see whether the glass itself had relaxed, each full shell's form was undone, with any missing O put back in the best of up to 25 holes. A form one hop away wasn't, and may include such a gain. It's the end of one of the lowest few hops, and others may end lower. In, Ga and Zn count as bonded to O within 2.65, 2.35 and 2.5 Å, and to H within 2.45, 2.2 and 2.25. A bond to O is broken or made if it passes that by 0.15 Å on both sides. Coordinates are in Å from the O, the vacant site, the H or the middle of two H.", "film's_making": "The film is modelled by 8 cubic, periodic and stoichiometric cells of 174 atoms, with no surface and no hydrogen of their own. A learned potential cooled each from a melt, at 10 K/ps from 1,900 to 700 K, at no pressure. r²SCAN relaxed the cells to zero pressure, though a cube keeps a shear stress of about 1 GPa, and aged them: it put a vacancy (neutral, and +2) or a proton at each O, or a hydride beside each metal atom, relaxed, undid that and relaxed again, and kept any form that was over 0.04 eV lower with no O–O or metal–metal bond. A wider search can still find lower ones. A sputtered or ALD film isn't made so, and its structure may differ.", "known_errors": "At 34 sites r²SCAN's search was repeated with twice the effort and another seed. Of their 60 forms, 49 kept their energy within 0.05 eV. Seven came out lower, by up to 0.4 eV (about 30% of r²SCAN's gap), and four higher, by up to 0.75. Forms in five compositions were relaxed again in cells eight times as large, in r²SCAN at the lower cutoff and with no new search. Some bare vacancies then gave their electrons to the band, and fell by 0.4 to 1.5 eV (30% of r²SCAN's gap or more), so the small cell can hold forms that a film wouldn't. They were all three neutral ones whose filled level lay within 0.3 eV of the conduction edge, three of 13 from there to 0.7, and seven of nine at +1 within 0.6, but none of 13 deeper forms. With electrons kept at the defect, 39 levels moved by 0.05 eV (root mean square; 4% of that gap), and 81 formation energies by 0.06, but 20 others, in which more than five atoms move over 0.5 Å, by 0.18 (15%). At the same structures, 16 r²SCAN levels differed in VASP by 0.04 eV, and 40 formation energies by 0.07 (root mean squares; 3 and 5% of the gap). From each method's conduction edge, 29 levels lay on average 0.57 eV higher in r²SCAN than in the RPA with G₀W₀'s edge, and 0.40 higher in HSE06 (19 and 14% of G₀W₀'s gap). DD-PBE0's and HISS's differed from the RPA's by 2 and 5% of it (root mean squares), though their gaps are 17% wider. Those tests were made before the hydroxyl was searched at −1. With about twice the starts its energy stayed within 0.05 eV at 17 of 24 sites, fell at six, by up to 0.3 eV (about 25% of r²SCAN's gap), and rose at one, by 0.4. A site then also starts from the whole cell's other minima, which lowered about one in eight, by a median of 0.3 eV and up to 1.2. Others may be missed by as much. In cells eight times as large, 20 forms with two electrons trapped beside one H were relaxed again too. Five of the nine whose filled level lay over r²SCAN's conduction edge or within 0.3 eV of it gave them to the band, but none of 11 deeper ones. With their electrons kept, their levels moved by 0.05 eV (root mean square; 3% of r²SCAN's gap). With the hydroxyl, 13 r²SCAN levels differed in VASP by 0.02 eV (2% of the gap), and 11 lay on average 0.57 eV over the RPA's, HSE06's 0.36 over, DD-PBE0's 0.04 under and HISS's 0.06 over (19, 12, 1 and 2% of G₀W₀'s gap). The correction for images puts its whole charge at the H, which by a model of two point charges lowers its level by about 0.02 eV.", "lab_check": "We found no measured thermodynamic level or formation energy of this defect in an amorphous film, so those and their trends with composition are unchecked. r²SCAN and HSE06 make H a shallow donor in crystalline ZnO, In₂O₃ and β-Ga₂O₃, as H or muonium is observed to be, while DD-PBE0 and HISS put its (+1/−1) level 0.3 eV under β-Ga₂O₃'s conduction edge. In dense amorphous InGaZnO₄ each method makes the lowest H⁺ stabler than the lowest H⁻ up to the conduction edge, in all eight cells, and in HSE06 no neutral atom was stable at any of 58 sites, as measured carriers and muons imply. A hydroxyl beside two trapped electrons, which was searched after that check, is stabler than the cell's lowest H⁺ at the edge in one of them in DD-PBE0 and HISS, and in none in r²SCAN or HSE06. With no bar set, H⁻'s filled level there (at the 50 or so sites where it stood out from the valence band) was on average 27% shallower in HSE06 than a measured state that grows with H but may be OH's, and 3 to 6% deeper in HISS and DD-PBE0. Five of hydrogen's harmonic wavenumbers in crystalline ZnO and In₂O₃ were 5.3% from measured ones in r²SCAN (root mean square, with the stretches' anharmonicity taken out), which just misses our bar of 5%. HSE06's gap of amorphous InGaZnO₄ is 21% under measured ones, and DD-PBE0's and HISS's are 8 to 9% over.", "cell": {"atoms": "Ga60 Zn12 O102", "side_Å": 12.78, "film's_density_g/cm³": 5.2}, "site": "cell 6, site 141, an O that was chosen at random, apart from its cell's others", "cell's_gap_eV": {"r²SCAN": 2.15, "HSE06": 3.37, "DD-PBE0": 4.68, "HISS": 4.33, "HSE06, relaxed": 3.42}, "calculated_static_permittivity_in_the_correction": 11.0, "charges": [{"charge": "+1", "starting_structures": "62, of which 18 went to another place or bonding", "hydrogen_is": "a hydroxyl", "hydrogen": [{"nearest_O_Å": 1.009, "next_O_Å": 1.6, "between_those_O_Å": 2.58, "nearest_O's_metals": "Ga at 1.87 Å (4 O), Ga at 1.91 Å (4 O)", "Bader_charge_e": 0.64}], "from_the_chosen_site_Å": 3.11, "film's_change": {"furthest_move": "O by 0.35 Å"}, "atoms_within_3.5_Å_xyz": "H 0.00 0.00 0.00; O -0.82 -0.13 -0.57; O 1.42 0.54 0.52; Ga -1.09 1.51 -1.49; Ga -0.83 -1.72 -1.55; Ga 2.09 0.76 -1.24; O 0.71 1.95 -1.64; Zn 1.23 2.32 1.52; Ga 2.57 -0.44 1.59; O 0.53 -2.81 -1.13; O -1.48 -1.71 2.20; O 2.00 -0.63 -2.38; O -2.21 2.37 -0.42; Ga -2.78 -1.63 0.82; O -2.34 -2.43 -0.79", "H's_wavenumbers_cm⁻¹": [2863, 1227, 1012], "formation_energy_eV": {"r²SCAN": -0.17, "HSE06": 0.08, "DD-PBE0": 0.61, "HISS": 0.45, "HSE06, relaxed": 0.1}, "of_which_the_images'_correction_in_r²SCAN_eV": 0.14, "a_lower_form_one_hop_away": {"hop": "the proton moves to another O", "barrier_in_r²SCAN_eV": 0.95, "formation_energy_eV": {"r²SCAN": -0.26, "HSE06": -0.01, "DD-PBE0": 0.52, "HISS": 0.34, "HSE06, relaxed": 0.01}}, "to_add_for_a_free_energy_eV": {"for its H, against 0.05 bar of H₂": {"100 °C": 0.43}}}, {"charge": "0", "searched_without": "any start from the hydroxyl beside trapped electrons, which with one electron may be a form too, and the lowest", "starting_structures": "2, of which 1 gave electrons to the conduction band", "hydrogen_is": "H on metal", "hydrogen": [{"nearest_O_Å": 2.135, "its_metals": "Zn at 1.86 Å (4 O), Ga at 1.94 Å (4 O), Ga at 2.19 Å (4 O)", "Bader_charge_e": -0.11}], "from_the_chosen_site_Å": 2.68, "film's_change": {"furthest_move": "O by 0.19 Å"}, "formation_energy_eV": {"r²SCAN": 2.59, "HSE06": 2.82, "DD-PBE0": 2.87, "HISS": 2.97, "HSE06, relaxed": 2.79}}, {"charge": "−1", "searched_as": "H⁻ on metal", "starting_structures": "45, of which 17 went to another place or bonding and 1 gave electrons to the conduction band", "hydrogen_is": "H on metal", "hydrogen": [{"nearest_O_Å": 2.248, "its_metals": "Zn at 1.62 Å (3 O), Ga at 1.76 Å (4 O)", "Bader_charge_e": -0.48}], "from_the_chosen_site_Å": 4.31, "film's_change": {"furthest_move": "O by 1.51 Å", "move_over_0.5_Å": "3 O", "bonds_broken": "1 Zn–O", "bonds_made": "1 Ga–O"}, "atoms_within_3.5_Å_xyz": "H 0.00 0.00 0.00; Zn 0.53 1.36 0.71; Ga 0.73 -1.47 -0.63; O -1.18 -1.69 -0.90; O 2.08 -1.11 0.77; O -1.03 0.50 -2.42; Ga 1.00 -0.94 2.32; O -0.83 2.60 0.16; O 1.69 -0.71 -2.06; O 2.19 1.66 -0.30; O 0.78 0.87 2.54; O -0.55 -1.89 2.00; Ga -1.98 -1.87 0.76; Ga -1.54 1.96 -1.38; Ga 2.28 1.05 -2.01; Ga -2.37 -0.88 -2.35", "H's_wavenumbers_cm⁻¹": [1810, 985, 595], "highest_filled_Kohn–Sham_level_with_over_8%_on_H,_where_near_or_over_the_valence_edge_eV": {"r²SCAN": -1.73, "HSE06": -2.78, "DD-PBE0": -4.04, "HISS": -3.67, "HSE06, relaxed": -2.77}, "formation_energy_eV": {"r²SCAN": 1.05, "HSE06": 0.94, "DD-PBE0": 0.45, "HISS": 0.75, "HSE06, relaxed": 0.91}, "of_which_the_images'_correction_in_r²SCAN_eV": 0.12, "to_add_for_a_free_energy_eV": {"for its H, against 0.05 bar of H₂": {"100 °C": 0.33}}}, {"charge": "−1", "searched_as": "a hydroxyl beside two trapped electrons", "starting_structures": "87, of which 32 went to another place or bonding, 6 gave electrons to the conduction band and 4 trapped their charge elsewhere in the film", "hydrogen_is": "a hydroxyl", "hydrogen": [{"nearest_O_Å": 0.974, "next_O_Å": 2.01, "between_those_O_Å": 2.96, "nearest_O's_metals": "Ga at 1.92 Å (4 O), Ga at 2.17 Å (5 O)", "Bader_charge_e": 0.59}], "trapped_electrons": {"of_the_highest_filled_level": "Ga with 3 O has 19% (and gains 0.61 e), Ga with 3 O has 18% (and gains 0.60 e)", "closest_of_those_metals": "Ga–Ga at 2.40 Å, against 3.05 in the perfect film"}, "from_the_chosen_site_Å": 3.32, "film's_change": {"furthest_move": "O by 2.32 Å", "move_over_0.5_Å": "5 O", "bonds_broken": "3 Ga–O", "bonds_made": "2 Ga–O"}, "atoms_within_3.5_Å_xyz": "H 0.00 0.00 0.00; O -0.60 -0.61 0.47; O 1.59 1.09 -0.58; Ga 0.34 -1.83 1.61; Ga -0.61 -0.79 -2.60; Ga 2.74 0.13 0.47; O 1.96 -0.86 1.86; Ga -2.60 -1.12 -0.17; Zn 1.37 2.86 0.33; Ga -0.87 1.60 -2.63; O 0.71 -2.09 -2.34; Zn -0.32 1.79 2.68; O -2.00 -1.80 -1.82; O 0.78 -3.18 0.39; O -1.94 2.22 1.73; O -2.37 -1.94 1.55; O 1.48 2.24 2.20; Ga 2.23 1.30 -2.32; O -0.64 -0.04 3.42", "H's_wavenumbers_cm⁻¹": [3559, 1058, 622], "trapped_electrons'_Kohn–Sham_level_eV": {"r²SCAN": -1.51, "HSE06": -2.33, "DD-PBE0": -3.51, "HISS": -3.05, "HSE06, relaxed": -2.33}, "formation_energy_eV": {"r²SCAN": 1.06, "HSE06": 0.88, "DD-PBE0": 0.42, "HISS": 0.72, "HSE06, relaxed": 0.85}, "of_which_the_images'_correction_in_r²SCAN_eV": 0.11, "to_add_for_a_free_energy_eV": {"for its H, against 0.05 bar of H₂": {"100 °C": 0.44}}, "relaxed_at_+1,_in_r²SCAN_at_the_lower_cutoff": {"over_the_form_given_at_+1_eV": 3.18, "film's_furthest_atom_from_its_first_place_Å": 2.32}}], "level_(+1/−1)_from_the_conduction_edge_eV": {"r²SCAN": 0.61, "HSE06": 0.4, "DD-PBE0": -0.09, "HISS": 0.14, "HSE06, relaxed": 0.38}, "that_level_with_each_form_at_−1_eV": {"searched as H⁻ on metal": {"r²SCAN": 0.61, "HSE06": 0.43, "DD-PBE0": -0.08, "HISS": 0.15, "HSE06, relaxed": 0.4}, "searched as a hydroxyl beside two trapped electrons": {"r²SCAN": 0.61, "HSE06": 0.4, "DD-PBE0": -0.09, "HISS": 0.14, "HSE06, relaxed": 0.38}}, "that_level_with_the_lower_forms_one_hop_away_eV": {"r²SCAN": 0.66, "HSE06": 0.44, "DD-PBE0": -0.05, "HISS": 0.19, "HSE06, relaxed": 0.42}, "stable_charge_at_the_conduction_edge,_before_any_hop": {"r²SCAN": "+1", "HSE06": "+1", "DD-PBE0": "−1", "HISS": "+1", "HSE06, relaxed": "+1"}, "those_methods_agree_on_it": false, "notes": ["In the first form at −1, it settled outside the places or the bonding that were searched, and the values are for where it went."], "note_on_the_runs": "A run of rough relaxations has up to four, with the time of all and the steps of the longest.", "run_times": ["rough r²SCAN relaxations of a search, in our DFT code, 58 runs (174 to 175 atoms): 102 to 2,497 s each on 4 vCPUs (AMD EPYC, Intel Xeon).", "relaxations with a learned potential, and not DFT, 2 runs (175 atoms): 6 to 7 s each on one shared H100.", "r²SCAN relaxation and single point, in our DFT code, 5 runs (174 to 175 atoms): 192 to 545 s each on 8 vCPUs (AMD EPYC, Intel Xeon).", "single points in HSE06, DD-PBE0, HISS, with the search for lower states, in our DFT code, 5 runs (174 to 175 atoms): 41 to 103 s each on one H100.", "HSE06 relaxation and single point, in our DFT code, 5 runs (174 to 175 atoms): 20 to 39 s each on one H100.", "r²SCAN force constants by finite differences, in our DFT code, 3 runs (175 atoms): 133 to 1,404 s each on 8 vCPUs (AMD EPYC, Intel Xeon).", "the molecule H₂ in each method, in our DFT code (2 atoms): 41 s on one H200.", "single points in r²SCAN, HSE06, DD-PBE0, HISS, with the search for lower states, in our DFT code (174 atoms): 133 s on one H100.", "single points in HSE06, with the search for lower states, in our DFT code (174 atoms): 40 s on one H100."]}